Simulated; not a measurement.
{"step": "Ru(C6H6)(chd)* → Ru(chd)* + C6H6*", "covered_by": "CO*, 12 in the cell, or 7.5 a nm²", "abbreviations": {"chd": "1,3-cyclohexadiene, C6H8", "C6H6": "benzene, C6H6"}, "face": "Ru(0001)", "about": "Part of a network of reactions for the thermal atomic layer deposition of Ru on itself. The slab was cut from the crystal at rev-vdW-DF2's lattice (a = 2.711, c = 4.276 Å), and is 6.4 Å thick, with its lowest 50% of atoms held. In rev-vdW-DF2's tests of this slab with Cl, CO and an adatom, a finer k-mesh than the energies' moved an energy of adsorption by up to 0.01 eV (0.5%), a wider cell (where the site was the same) by 0.01 eV (0.6%), and more held layers by 0.07 eV (3.3%), where the percentages are of those energies' mean size.", "method": "Plane-wave PAW DFT in our DFT code. rev-vdW-DF2 made the structures and vibrations, from starts that learned potentials proposed, and r²SCAN+rVV10, optB88-vdW and RPBE are single points on those structures. optB88-vdW is close kin to rev-vdW-DF2, so their agreement shows little. RPBE has no dispersion, so it binds large fragments too weakly, to the slab and to each other. A star marks what is adsorbed. Energies are electronic, with no zero-point energy unless they say so. PET-MAD ran with D3 dispersion. The slab is Ru100, with its lowest 50 atoms held, in a cell of 1.59 nm² by 27.5 Å, with a dipole correction. Its k-mesh is 2×2 shifted for structures and 3×3 shifted for energies, which are extrapolated from a Gaussian smearing of 0.2 eV. Each energy had a search for lower electronic states. rev-vdW-DF2's also tested for a magnet, and the other methods have spin only where it found one. In a bond or a structure the slab's atoms are marked (s) and the layer's (l), and z is from the slab's highest atom under the layer alone. Atoms count as bonded within 1.22 times the sum of their covalent radii plus 0.1 Å, and hollows of different stacking aren't told apart. Wavenumbers are with the slab held still, so by the reduced mass the stretch of a bond to one of its atoms is too low, by up to about half where that atom is much the lighter. The layer is held still too, so the stretch of a heavy atom's bond to one of its light atoms can be several times too low. The layer's copies are spectators, and whatever the equation names is added to them. Every structure has that same count, which stay whole on the slab but are arranged anew, and its energy is taken against the layer alone, as its own search arranged it, which needn't be the lowest way. What is added can squeeze the spectators into the rest of a small cell, which can cost more than on a wide face at this coverage. Only a metal atom that is added, bare or in a complex, may bond to spectators, and not if one of its ligands is their like. Any other bond to one counts as another species, and so as another step. Whether such a layer would form, or last at a process's temperature, isn't tested here. Each reactant and product is at its lowest found, in a cell of its own with the whole layer. But Ru(C6H6)(chd)* was sought by landing the free molecule, so a lower form may lie behind a barrier. A path may pass through such a form, and the values still count from the given one.", "the_layer_alone_in_rev-vdW-DF2": {"copies_by_their_bonds": {"C to 1 Ru": 9, "C to 3 Ru": 3}}, "search": "The learned potential PET-MAD began 32 scans, tried tops in 32 further arrangements of the spectators, and refined the lowest. DFT tried 2 of its lowest paths, and a lower one may exist. Moves between sites, of the spectators too, are taken to be faster than the step.", "known_errors": ["Against 15 barriers of small molecules on Ru, Rh, Ir and NiAl, derived from measurements (three are those of functionals that match molecular beams, one of them RPBE), the mean absolute error was 0.41 eV (46% of the mean size) in rev-vdW-DF2, 0.50 (55%) in r²SCAN+rVV10, 0.35 (39%) in optB88-vdW and 0.16 (18%) in RPBE. On average rev-vdW-DF2 put the 7 from the gas 0.56 eV (77%) too low, the 5 splittings on the surface 0.29 eV (31%) too low and the 3 recombinations 0.28 eV (22%) too high. In rev-vdW-DF2, 29 differences between them of over 0.2 eV (0.87 on average) were 58% off, and 86% had the right sign. So rev-vdW-DF2 missed our pass mark (0.2 eV and 25%, with differences under 50% off and 85% right in sign). RPBE met it. Trends between faces are barely tested. No measured case had a halogen, a precursor or a large ligand, or was on Mo or a silicide.", "In all 26 whole reactions that were checked against tabulated enthalpies (of metal halides, carbonyls and RuO₄), all four methods put the way from the gaseous precursor to the film too far uphill, by a mean 1.6 to 1.9 eV a molecule (47% to 57% of the mean size). Their spread doesn't show this error, and how it's shared among the steps is unknown.", "That check is of clean faces. Among spectators only two values were checked, water's binding among O on Ru and CO's barrier to burning among O on Rh (with 0.44 of a layer, against the measured 0.5), and the mean absolute error was 0.18 eV (20% of the mean size) in rev-vdW-DF2, 0.33 (37%) in r²SCAN+rVV10, 0.18 (21%) in optB88-vdW and 0.27 (30%) in RPBE. These are too few for a pass.", "A lower arrangement may exist. A fragment that is no step's reactant has seldom had such a start.", "It found one for 1 of the 2 that had none.", "In 14 random cases with no spin in the narrower cells, VASP's r²SCAN+rVV10 gave the saddles' heights over their two ends within 0.008 eV of this program's on average (1.0% of their mean size), and 0.04 eV at worst."], "outcome": "On the lowest proposed path DFT couldn't converge this step's saddle, so the barrier is only an estimate, which may be too high or too low. The top is no stationary point: DFT relaxed it with its reacting coordinates held where PET-MAD's path was highest, and with springs on any other bond within the adsorbate that was about to part. Its distances from the slab were held too, as a first relaxation slid away from that point or was otherwise unsound. ", "in_rev-vdW-DF2": {"apart": {"Ru(C6H6)(chd)*": "C to 1 Ru (×5)", "Ru(chd)*": "Ru to 3 Ru"}, "at_the_top": {"bonds_to_the_slab_Å": {"C16–Ru(s)": [2.28], "C18–Ru(s)": [2.49], "C20–Ru(s)": [2.39], "C22–Ru(s)": [2.31], "C24–Ru(s)": [2.27], "C26–Ru(s)": [2.41]}, "own_bonds_Å": {"Ru1–C2": 2.12, "Ru1–C4": 2.14, "C2–C4": 1.43, "Ru1–C6": 2.08, "C4–C6": 1.46, "C6–C8": 1.52, "C8–C11": 1.54, "Ru1–C14": 2.1, "C2–C14": 1.45, "C11–C14": 1.52, "Ru1–C18": 2.23, "C16–C18": 1.46, "Ru1–C20": 2.26, "C18–C20": 1.44, "C20–C22": 1.46, "C22–C24": 1.42, "C16–C26": 1.41, "C24–C26": 1.45}, "bader_charge_e": 0.4, "bader_charges_e": {"Ru1": 0.65, "C2": -0.1, "C4": -0.11, "C6": -0.07, "C8": 0.05, "C11": 0.05, "C14": -0.07, "C16": -0.09, "C18": -0.22, "C20": -0.19, "C22": -0.09, "C24": -0.1, "C26": -0.1}, "work_function_eV": {"the_layer_alone": 6.45, "with_it": 5.23}, "moment_of_the_cell_μB": 0.12, "wavenumbers_cm-1": "71i 39 55 84 87 112 124 146 168 201 234 259 315 321 371 409 417 440 448 506 544 552 560 562 592 671 721 771 801 810 816 838 843 858 866 881 885 900 920 944 965 983 989 995 996 1045 1065 1092 1105 1128 1133 1153 1209 1226 1285 1290 1304 1347 1352 1364 1371 1383 1393 1422 1431 1446 1449 2856 2925 2936 2984 2998 3015 3035 3042 3066 3071 3088 3100 3129 3156", "to_the_nearest_spectators_Å": ["H21–O(l) 2.09", "H17–O(l) 2.27", "H25–O(l) 2.41"], "structure_Å": "Ru1 0.00 0.00 4.22; C2 0.10 -0.78 6.19; H3 1.08 -0.93 6.67; C4 -0.56 0.49 6.23; H5 -0.14 1.36 6.73; C6 -1.69 0.56 5.30; H7 -2.07 1.55 5.05; C8 -2.72 -0.55 5.37; H9 -3.37 -0.39 6.25; H10 -3.38 -0.48 4.49; C11 -2.01 -1.92 5.42; H12 -2.21 -2.45 6.37; H13 -2.39 -2.59 4.63; C14 -0.51 -1.73 5.29; H15 0.07 -2.64 5.07; C16 1.02 -2.15 2.20; H17 2.04 -2.31 2.56; C18 0.49 -0.79 2.20; H19 1.22 0.05 2.16; C20 -0.94 -0.60 2.26; H21 -1.40 0.37 2.36; C22 -1.83 -1.75 2.15; H23 -2.86 -1.60 2.48; C24 -1.30 -3.07 2.15; H25 -1.93 -3.89 2.49; C26 0.14 -3.25 2.16; H27 0.53 -4.24 2.45; Ru(s) 0.91 -2.60 -0.03; Ru(s) -0.43 -0.25 -0.05; Ru(s) -1.79 -2.56 -0.01; O(l) -3.27 1.28 2.62; O(l) 3.99 -1.14 2.69; O(l) -4.33 -4.01 2.55"}}, "notes": ["The clean face's top is no saddle.", "In RPBE the reactant lies above the free molecule at this structure, so barriers and rates from that state mean little there."], "doubts": ["The barrier to getting through the layer from the gas has no estimate here, and may be what limits this step."], "run_times": ["a search for a fragment's layers with the learned potential PET-MAD (162 atoms): 6,387 s on 16 vCPUs (Intel Xeon).", "anneals by molecular dynamics, and relaxations with a learned potential, and not DFT (124 atoms): 108 s on one shared H100.", "relaxations with a learned potential, and not DFT (124 atoms): 2 s on one shared H100.", "rev-vdW-DF2 relaxation of a slab in our DFT code, 4 runs (124 atoms): 232 to 694 s each on 16 vCPUs (AMD EPYC).", "rev-vdW-DF2 single point on a slab in our DFT code, with a search for lower electronic states, 3 runs (124 atoms): 91 to 3,045 s each on 16 vCPUs (AMD EPYC, Intel Xeon).", "a search for a fragment's poses with the learned potential PET-MAD (127 atoms): 364 s on 16 vCPUs (AMD EPYC).", "a search for a step's saddles with the learned potential PET-MAD, 2 runs (127 to 151 atoms): 3,987 to 5,290 s each on 16 vCPUs (AMD EPYC, Intel Xeon).", "a search for a fragment's poses among spectators with the learned potential PET-MAD (151 atoms): 559 s on 16 vCPUs (Intel Xeon).", "rev-vdW-DF2 search for a saddle and its ends in our DFT code, with the learned potential PET-MAD choosing the steps (151 atoms): 24,510 s on 16 vCPUs (AMD EPYC).", "r²SCAN+rVV10 single point on a slab in our DFT code, with a search for lower electronic states (124 atoms): 1,275 s on 16 vCPUs (Intel Xeon).", "optB88-vdW single point on a slab in our DFT code, with a search for lower electronic states (124 atoms): 215 s on 16 vCPUs (Intel Xeon).", "RPBE single point on a slab in our DFT code, with a search for lower electronic states (124 atoms): 228 s on 16 vCPUs (Intel Xeon).", "rev-vdW-DF2 relaxation of a held top in our DFT code, with the learned potential PET-MAD choosing the steps (151 atoms): 2,078 s on 16 vCPUs (Intel Xeon).", "rev-vdW-DF2 single point on a slab in our DFT code, with a search for lower electronic states (151 atoms): 964 s on 32 vCPUs (Intel Xeon).", "r²SCAN+rVV10 single point on a slab in our DFT code, with a search for lower electronic states (151 atoms): 978 s on 32 vCPUs (Intel Xeon).", "optB88-vdW single point on a slab in our DFT code, with a search for lower electronic states (151 atoms): 1,416 s on 32 vCPUs (Intel Xeon).", "RPBE single point on a slab in our DFT code, with a search for lower electronic states (151 atoms): 696 s on 32 vCPUs (Intel Xeon).", "rev-vdW-DF2 force constants of an adsorbate by finite differences in our DFT code, 5 runs (151 atoms): 3,280 to 11,569 s each on 16 vCPUs (Intel Xeon)."]}